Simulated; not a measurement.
{"formula": "Mg3Pd4Ga7", "space_group": "C2/m", "property": "electric field gradients and quadrupole couplings", "method": {"name": "r²SCAN", "program": "our DFT code", "known_error": "In our tests on 74 crystals, 83 quadrupole couplings of various elements lay typically 10% from the measured ones, and within 25% four times in five, though small ones can be far off."}, "notes": ["The gradients are for atoms at rest. Vzz is the tensor's principal value of largest size. A coupling is the size of eQVzz/h, for the isotope's tabulated quadrupole moment Q (Stone, IAEA, INDC(NDS)-0833, 2021). A site's number counts its element's sites in the structure's order."], "caution": "Some of these results are doubtful; see the notes after them.", "structure": {"cell": {"a": 12.873, "b": 4.376, "c": 10.089, "beta": 122.6}, "sites": [["Mg", "2a", 0, 0, 0], ["Mg", "4i", 0.3554, 0, 0.2929], ["Pd", "4i", 0.0795, 0, 0.8093], ["Pd", "4i", 0.2374, 0, 0.6718], ["Ga", "2c", 0, 0, 0.5], ["Ga", "4i", 0.1726, 0, 0.385], ["Ga", "4i", 0.3151, 0, 0.9666], ["Ga", "4i", 0.4627, 0, 0.7931]], "relaxed_in": "r²SCAN", "starting_structure": "a calculated one from the Alexandria database"}, "values": {"sites": {"Mg1": {"Vzz_1e21_V_per_m2": -2.98, "asymmetry": 0.82, "isotope": "25Mg", "quadrupole_coupling_size_MHz": 14.4, "highest_NQR_line_MHz": 3.91}, "Mg2": {"Vzz_1e21_V_per_m2": 2.46, "asymmetry": 0.79, "isotope": "25Mg", "quadrupole_coupling_size_MHz": 11.8, "highest_NQR_line_MHz": 3.24}, "Pd1": {"Vzz_1e21_V_per_m2": -2.16, "asymmetry": 0.41, "isotope": "105Pd", "quadrupole_coupling_size_MHz": 34.4, "highest_NQR_line_MHz": 10.0}, "Pd2": {"Vzz_1e21_V_per_m2": 3.39, "asymmetry": 0.5, "isotope": "105Pd", "quadrupole_coupling_size_MHz": 54.0, "highest_NQR_line_MHz": 15.5}, "Ga1": {"Vzz_1e21_V_per_m2": -11.6, "asymmetry": 0.28, "Vzz_axis": "at 21° to its shortest bond (to Pd)", "isotope": "69Ga", "quadrupole_coupling_size_MHz": 48.2, "highest_NQR_line_MHz": 24.4}, "Ga2": {"Vzz_1e21_V_per_m2": -3.19, "asymmetry": 0.3, "Vzz_axis": "at 29° to its shortest bond (to Pd)", "isotope": "69Ga", "quadrupole_coupling_size_MHz": 13.2, "highest_NQR_line_MHz": 6.69}, "Ga3": {"Vzz_1e21_V_per_m2": -7.05, "asymmetry": 0.3, "Vzz_axis": "towards a neighbouring Ga", "isotope": "69Ga", "quadrupole_coupling_size_MHz": 29.2, "highest_NQR_line_MHz": 14.8}, "Ga4": {"Vzz_1e21_V_per_m2": 10.3, "asymmetry": 0.37, "Vzz_axis": "at 89° to its shortest bond (to Pd)", "isotope": "69Ga", "quadrupole_coupling_size_MHz": 42.4, "highest_NQR_line_MHz": 21.7}}}, "ground_state": {"method": "r²SCAN", "program": "our DFT code", "energy_above_hull_meV_per_atom": 55, "magnetic_order": "none"}, "notes_on_the_results": {"notes": ["By Löwdin's projections, Ga1's p orbital along the axis of Vzz holds 1.05 electrons, and the two across it 0.76 each on average; Ga3's p orbital along the axis of Vzz holds 0.90 electrons, and the two across it 0.78 each on average; Ga4's p orbital along the axis of Vzz holds 0.69 electrons, and the two across it 0.88 each on average. These counts move charge from anions to cations, so they compare only between sites with like neighbours, and to about 0.03 electron. In our tests such counts followed large changes of a gradient, but not always those of about 10%.", "The gradient at Pd1 and Pd2 is what is left of large parts that cancel. In our repeats of gradients over 0.3 × 10²¹ V/m² that passed our other checks, our DFT code's and VASP's sizes differed by over a quarter at 3 of 36 sites of Pd and 12 of 55 of Pt.", "At Mg1, Mg2, Pd1 and Pd2, a coarser mesh of k-points may change the gradient by up to a quarter, or by 0.04 × 10²¹ V/m² where it is small.", "Where the asymmetry is near 1, Vzz's sign and axis say little.", "The remaining notes are on the crystal's structure and ground state.", "The crystal's relaxation moved far from the starting structure."]}, "run_times": {"this_property": ["Our DFT code, r²SCAN single point with electric field gradients, 2 runs (14 atoms): 10 s (400 k-points) and 47 s (810 k-points) on 16 vCPUs.", "Our DFT code, r²SCAN single point (14 atoms, 400 k-points): 19 s on 16 vCPUs (AMD EPYC).", "Together these used 20 vCPU-minutes."]}}